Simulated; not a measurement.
{"property": "adsorption energy", "adsorbate": "AlCl3", "adsorbate_name": "aluminium trichloride", "adsorbate_formula": "AlCl3", "surface": "bare rutile SnO₂(110)", "series": ["Adsorption of the methylaluminium chlorides on bare rutile SnO₂(110), changing the number of Cl", "Adsorption of compounds of Al on bare rutile SnO₂(110), changing the ligands", "Adsorption of AlCl3 on bare oxides, changing the oxide", "Adsorption of AlCl3 on the bare (110) faces of rutile oxides, changing the metal", "Adsorption of AlCl3 on rutile SnO₂(110), changing how the surface is ended"], "definition": "The energy of the slab with one adsorbate, less those of the relaxed clean slab and the free adsorbate, so that a negative one means binding. It has no zero-point, thermal or spin–orbit term.", "method": "Plane-wave PAW DFT, with a dipole correction and Gaussian smearing of 0.01 eV, extrapolated to none. r²SCAN+rVV10 relaxed the slabs at a cutoff of 570 eV with the Γ point. rev-vdW-DF2, RPBE-D3, HSE06-D3 and ωB97M-V are self-consistent single points on those structures, at 510 eV (570 for ωB97M-V). D3 is the dftd3 library's, with zero damping for RPBE and Becke–Johnson damping for HSE06. The free adsorbate is in a box, at Γ. The DFT code's cutoffs are the middle of a smooth edge, and its single points have its search for lower electronic states. The slab's runs have no spin, and that with the adsorbate was tested for a magnetic state.", "slab": "The slab was cut from the bulk crystal, with 4 trilayers, of which the lowest 2 are held. Its back is bare and relaxed. Its cell has 96 O and 48 Sn, and one adsorbate on one side, which is 0.78 per nm².", "search": "The learned potential PET-MAD with D3 and another learned potential proposed poses from 208 starts and 48 further moves. DFT took a few steps in 9 trials, and went on to relax 2. The search was for the whole molecule, and didn't look for its reactions, whose products may lie much lower. Starts were put in contact, so a barrier may lie between the gas and a structure here.", "known_errors": "Against 25 measured energies of small molecules on bare MgO, TiO₂ and ZnO, r²SCAN+rVV10 passed our check. It missed them by 0.12 eV on average (20% of their mean), always binding too strongly, and changes between like cases by 0.08 eV (23%). The other methods' errors in the energies were 9% in rev-vdW-DF2, 17% in RPBE-D3, 24% in HSE06-D3 and 19% in ωB97M-V. None of those adsorbates had Al or Cl, so this case counts as unchecked. In 76 adsorptions of molecules on silicon and, less often, its oxide and nitride, mostly weak ones, the mean differences from our values corrected to CCSD(T) were 8% (0.05 eV) for r²SCAN+rVV10, 10% for rev-vdW-DF2, 12% for ωB97M-V, 15% for RPBE-D3 and 17% for HSE06-D3. In 70 random cases, two searches that were at least as thorough as this one differed by over 0.05 eV in five (by up to 1.2 eV, or about 50%), and in a sixth only one of them found a minimum with the molecule whole. So a lower structure is missed in a few per cent or more. In 25 cases, 1.3 to 2 times the area moved the energy by 0.02 eV on average (1%), and 0.19 at most. In 27 cases on nine crystalline faces, a slab half as thick again moved it by 0.01 eV on average (1%) and 0.08 at most, but on rutile TiO₂(110) the thickness moved it by up to 0.3 eV (12%).", "notes": ["Binding on this face changes with the number of layers. On the bare slab, split water is bound about 0.1 eV (6%) more weakly than with five or six.", "The energies count from a single molecule, but its vapour can be largely dimers or larger clusters, from which it would bind less strongly."], "doubts": ["Some of these results are doubtful; see the notes after them."], "adsorption_energy_eV": {"r²SCAN+rVV10": -3.47, "rev-vdW-DF2": -2.95, "RPBE-D3": -2.68, "HSE06-D3": -3.59, "ωB97M-V": -3.63}, "agreement": "The 5 functionals agree on the sign. They span 0.95 eV, or 27% of r²SCAN+rVV10's value.", "the_same_from_half_of_Al2Cl6_eV": {"r²SCAN+rVV10": -2.75, "rev-vdW-DF2": -2.32, "RPBE-D3": -2.11, "HSE06-D3": -2.87, "ωB97M-V": -2.95}, "in_r²SCAN+rVV10": {"geometry": {"about": "A bond here is a distance within 0.4 Å of the sum of two covalent radii, or 0.3 Å with H.", "binding": "Its Al is bonded to 2 O of the surface; 2 of its Cl are each bonded to 1 Sn of the surface.", "bonds_to_the_surface": {"adsorbate Al (which had bonds to 3 Cl) to surface O (which had bonds to 2 Sn)": {"ang": [1.9, 1.9], "bond_index_ICOBI": [0.47, 0.47]}, "adsorbate Cl (which had bonds to 1 Al) to surface Sn (which had bonds to 5 O)": {"ang": [2.47, 2.47], "bond_index_ICOBI": [0.54, 0.54]}}, "height_of_its_lowest_Al_over_the_outermost_O_ang": 0.93, "its_most_changed_bonds_free_and_adsorbed_ang": {"Al–Cl": [[2.066, 2.465], [2.066, 2.464], [2.066, 2.091]]}, "angles_free_and_adsorbed_deg": {"at its bonded Al": [[120.0, 120.0, 120.0], [80.5, 100.5, 100.5]]}, "largest_move_in_the_slab_but_for_H_ang": {"Sn": 0.44}, "shortest_distance_to_its_periodic_images_ang": 9.23}, "parts_of_the_energy_eV": {"straining_the_slab": 2.13, "straining_the_adsorbate": 3.64, "joining_the_two_in_those_shapes": -9.24}, "rVV10's_term_within_the_whole_eV": -0.51, "bader_charges_e": {"net_on_the_adsorbate's_atoms": 0.37, "at_its_closest_bonds_before_and_after": {"adsorbate Al (which had bonds to 3 Cl)": [2.44, 2.52], "surface O (which had bonds to 2 Sn)": [-1.22, -1.42], "adsorbate Cl (which had bonds to 1 Al)": [-0.81, -0.67], "surface Sn (which had bonds to 5 O)": [2.53, 2.54]}}, "dipole_of_the_free_adsorbate_debye": 0.0, "shift_of_the_vacuum_level_on_adsorption_eV": 0.48, "vibrations": {"about": "Harmonic and unscaled. The slab is fixed but for atoms bonded to the adsorbate (unless 6.5 or more times as heavy as their partner), so some modes are partly the slab's. The zero-point change is with all of it fixed. The adsorbed list has only modes with over 12% of their kinetic energy on the adsorbate, so it may lack the Al–O stretching against the surface, in which mostly the slab's lighter atom moves. Modes against the surface are rough, and those under 100 cm⁻¹ aren't listed.", "free_per_cm": [626, 624, 385, 200, 146, 145], "adsorbed_per_cm": [605, 576, 529, 492, 384, 323, 298, 259, 223, 221, 187, 166, 164, 149, 118, 106], "change_of_zero_point_energy_on_adsorption_eV": 0.04}, "other_relaxed_structures": [{"binding": "Its Al is bonded to 1 O of the surface; 1 of its Cl is bonded to 1 Sn of the surface.", "closest_bonds": ["adsorbate Al (which had bonds to 3 Cl) to surface O (which had bonds to 2 Sn), 1.79 Å", "adsorbate Cl (which had bonds to 1 Al) to surface Sn (which had bonds to 5 O), 2.52 Å"], "energy_from_the_same_zero_eV": -3.06}], "structure": {"about": "In Å, from the slab's nearest atom, with z along the outward normal.", "cell_ang": [[11.709, 0.0, 0.0], [4.018, 10.997, 0.0], [0.0, 0.0, 34.0]], "adsorbate": ["Al -0.58 -1.52 0.98", "Cl -0.94 -1.01 2.98", "Cl 1.80 -2.15 1.10", "Cl -0.81 -3.97 1.10"], "nearest_atoms_of_the_slab": ["O 0.00 0.00 0.00", "O -2.21 -1.55 0.00", "Sn -0.61 -4.29 -1.35", "Sn 2.03 -2.44 -1.35", "O -0.05 -2.29 -1.43", "Sn -1.25 -0.56 -1.52", "O 2.64 -0.46 -1.38", "O -2.69 -4.19 -1.38", "O 4.09 -2.54 -1.21", "O -1.23 -6.26 -1.21", "O 1.43 -4.40 -1.32", "O 1.31 -7.04 0.06", "O 3.96 -5.19 0.06"]}}, "orbital_levels_from_the_vacuum_eV": {"about": "A thin slab's edges differ from a thick crystal's, and may be those of either face. An empty level within 1.2 eV of the vacuum is left out.", "r²SCAN+rVV10": {"clean_slab_over_the_whole_zone": {"highest_filled": -7.83, "lowest_empty": -6.4}, "free_adsorbate": {"highest_filled": -8.32, "lowest_empty": -1.8}, "with_the_adsorbate_on_the_mesh": {"highest_filled": -8.25, "lowest_empty": -6.83, "shares_of_those_on_the_adsorbate": [0.41, 0.01]}}, "HSE06": {"clean_slab_over_the_whole_zone": {"highest_filled": -8.64, "lowest_empty": -6.22}, "free_adsorbate": {"highest_filled": -9.01, "lowest_empty": -1.85}, "with_the_adsorbate_on_the_mesh": {"highest_filled": -8.94, "lowest_empty": -6.65, "shares_of_those_on_the_adsorbate": [0.9, 0.01]}}}, "notes_on_the_results": {"doubts": ["It counts as whole, but has 2 Al–Cl bonds stretched by over 18%, and so has gone part of the way to a reaction."]}, "runs_below": "They are those on the slab with its adsorbate, and any that ran out of memory. The references' had like inputs, and are left out with their warnings. The first steps were stopped after six on purpose, which the DFT code can call a failure.", "run_times": ["relaxations with a learned potential, and not DFT (148 atoms): 19 s on one shared H100.", "search for poses with the learned potential PET-MAD-S 1.6.0 and D3 (148 atoms): 1,602 s on 16 vCPUs (AMD EPYC).", "r²SCAN+rVV10 first steps from several poses in the DFT code, 3 runs (148 atoms): 139 to 739 s each on 8 vCPUs (AMD EPYC).", "r²SCAN+rVV10 relaxation, 2 runs (148 atoms): 137 to 145 s each on 8 vCPUs (AMD EPYC).", "r²SCAN+rVV10 forces at displaced structures, for vibrations, in the DFT code (148 atoms): 3,215 s on 8 vCPUs (AMD EPYC).", "run in the DFT code that needed more memory, 2 runs: 149 to 160 s each on 8 vCPUs (AMD EPYC).", "r²SCAN+rVV10 single point, 2 runs (148 atoms): 130 to 198 s each on 16 vCPUs (AMD EPYC).", "rev-vdW-DF2 and RPBE single points (148 atoms): 75 s on 8 vCPUs (AMD EPYC).", "HSE06 single point (148 atoms): 19 s on one H200.", "ωB97M-V single point (148 atoms): 31 s on one H200."]}